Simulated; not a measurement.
{"formula": "BeO", "space_group": "P6_3/m", "property": "lattice thermal conductivity", "of": {"temperature_K": 600}, "method": {"name": "the phonons' Boltzmann equation with three-phonon, four-phonon and isotope scattering, and wave-like tunnelling between branches, on forces from r²SCAN", "program": "The DFT code, phono3py 4.13 and FourPhonon 1.3, with our own scripts for the force constants", "known_error": "In our test of r²SCAN near 300 K on 44 crystals that are bonded in three dimensions, it lay typically 13% above single crystals' measured values and 50% above polycrystals', and one in ten was off by a factor of 2."}, "notes": ["The conductivity is a mean over directions, for the perfect lattice as it is at 0 K, whether or not that survives to this temperature.", "The force constants were fitted to the forces in 90 randomly displaced supercells, with Born charges found by perturbation theory with r²SCAN.", "The strongest bonds set the cubic forces' share, which says little of a loosely held atom.", "The carriers' medians are weighted by the heat that each mode carries, and that of the free path needn't be the product of the other two. These medians follow whichever modes still carry the heat, so more scattering can raise them.", "The carriers' speed along a direction is only its part that way, and the figures that name no direction are of the mean.", "Branches are counted from the lowest at each wavevector.", "The phonons' mesh has 735 wavevectors, and a listed mode's share of the heat is that of all its equivalent wavevectors together. The modes nearest Γ also stand for the longer waves that the mesh misses, so their shares, and those of the lowest frequencies, depend on the mesh.", "Tunnelling between branches is in the conductivity, and is left out of the shares of the heat and of the medians.", "Wavevectors q are in the reciprocal axes of the conventional cell.", "The remaining notes are on the crystal's structure and ground state.", "The gap in r²SCAN is typically 20 to 30% too narrow, by our tests."], "caution": "The crystal's structure or ground state is in some doubt; see the notes after the results.", "structure": {"cell": {"a": 6.389, "c": 2.746}, "sites": [["Be", "6h", 0.0667, 0.4051, 0.25], ["O", "6h", 0.0907, 0.6866, 0.25]], "relaxed_in": "r²SCAN", "starting_structure": "a calculated one from the Alexandria database"}, "values": {"conductivity_W_per_m_K": 31, "conductivity_by_axis_W_per_m_K": {"a": 21, "b": 21, "c": 51}, "isotopically_pure_conductivity_W_per_m_K": 31, "conductivity_in_100_nm_grains_W_per_m_K": 20, "conductivity_by_axis_within_one_100_nm_grain_W_per_m_K": {"a": 12, "b": 12, "c": 35}, "frequency_below_which_heat_is_carried_in_100_nm_grains_cm-1": {"50%": 230, "90%": 568}, "percent_of_heat_by_the_lowest_three_branches_in_100_nm_grains": 62, "lattice_thermal_diffusivity_mm2_per_s": 7.4, "isochoric_heat_capacity_MJ_per_m3_K": 4.22, "heat_carriers": {"median_free_path_nm": 42, "median_speed_km_per_s": 6.1, "median_lifetime_ps": 5.6, "percent_of_heat_capacity_that_carries_half_the_heat": 1.1}, "heat_carriers_along_the_best_direction": {"median_speed_km_per_s": 4.8, "median_lifetime_ps": 4.1, "percent_of_heat_capacity_that_carries_half_the_heat": 1.5}, "heat_carriers_along_the_worst_direction": {"median_speed_km_per_s": 4.8, "median_lifetime_ps": 10, "percent_of_heat_capacity_that_carries_half_the_heat": 0.26}, "frequency_below_which_heat_is_carried_cm-1": {"50%": 162, "90%": 449}, "percent_of_heat_by_frequency_cm-1": {"0 to 100": 29, "100 to 200": 31, "200 to 300": 22, "300 to 400": 8, "400 to 500": 2, "500 to 600": 4, "600 to 700": 3, "over 700": 2}, "percent_of_heat_by_branch": {"1": 24, "2": 32, "3": 18, "4": 5, "5": 4, "6": 2, "7 to 36": 15}, "modes_that_carry_the_most_heat": [{"branch": 2, "at": "q = (1/7, 0, 0)", "equivalent_wavevectors": 6, "frequency_cm-1": 56, "speed_km_per_s": 6.4, "lifetime_ps": 88, "percent_of_heat": 7.5}, {"branch": 3, "at": "q = (1/7, 0, 1/15)", "equivalent_wavevectors": 12, "frequency_cm-1": 134, "speed_km_per_s": 11, "lifetime_ps": 10, "percent_of_heat": 4.7}, {"branch": 1, "at": "q = (1/7, 0, 1/15)", "equivalent_wavevectors": 12, "frequency_cm-1": 74, "speed_km_per_s": 6.2, "lifetime_ps": 28, "percent_of_heat": 4.0}, {"branch": 3, "at": "q = (1/7, 0, 0)", "equivalent_wavevectors": 6, "frequency_cm-1": 93, "speed_km_per_s": 11, "lifetime_ps": 13, "percent_of_heat": 3.0}, {"branch": 2, "at": "q = (1/7, 0, 1/15)", "equivalent_wavevectors": 12, "frequency_cm-1": 78, "speed_km_per_s": 6.5, "lifetime_ps": 18, "percent_of_heat": 2.7}, {"branch": 1, "at": "q = (0, 0, 1/15)", "equivalent_wavevectors": 2, "frequency_cm-1": 53, "speed_km_per_s": 6.6, "lifetime_ps": 80, "percent_of_heat": 2.6}, {"branch": 2, "at": "q = (0, 0, 1/15)", "equivalent_wavevectors": 2, "frequency_cm-1": 53, "speed_km_per_s": 6.6, "lifetime_ps": 80, "percent_of_heat": 2.6}, {"branch": 1, "at": "q = (1/7, 0, 0)", "equivalent_wavevectors": 6, "frequency_cm-1": 52, "speed_km_per_s": 6.0, "lifetime_ps": 32, "percent_of_heat": 2.4}], "heat_capacity_weighted_anharmonic_linewidth_percent_of_frequency": 2.5, "cubic_forces_at_classical_thermal_displacements_percent_of_harmonic": 18, "four_phonon_percent_of_heat_carrying_phonons_scattering": 8, "tunnelling_percent_of_conductivity": 3}, "ground_state": {"method": "r²SCAN", "program": "dft", "energy_above_hull_meV_per_atom": 72, "magnetic_order": "none"}, "notes_on_the_results": {"notes": ["The conductivity would be 9% higher without four-phonon scattering, and 2% lower in the relaxation-time approximation.", "Our own correction for the longest sound waves, which phono3py's mesh samples poorly, gives 13% of the conductivity.", "The grains' walls are taken to scatter every phonon. The conductivity in grains includes 1.1 W/(m K) of tunnelling, which was calculated again with the walls' scattering added to the modes' widths. The values by axis within one grain include tunnelling.", "Tunnelling isn't calculated again for the mean values without four-phonon scattering and with one isotope of each element, but is held at 1.1 W/(m K).", "By the fitted force constants, the lowest optical mode at Γ is 246 cm⁻¹, moving the atoms mostly perpendicular to c, with 76% of its kinetic energy on O and 24% on Be; and the lowest mode of the waves that double the cell, at M, is 122 cm⁻¹, moving the atoms mostly perpendicular to c, with 68% of its kinetic energy on O and 32% on Be. A mode can be low because its atoms are heavy, so these shares needn't show which atom is held most loosely.", "A separate calculation of its harmonic spectrum, by frozen waves, found no imaginary mode at its own wavevectors.", "The remaining notes are on the crystal's structure and ground state.", "The crystal lies 72 meV per atom above another structure of this formula, a measured one (COD 9008861) in space group P6_3mc."]}, "run_times": {"this_property": ["Drawing of randomly displaced supercells: 3 s on 4 vCPUs (Intel Xeon).", "r²SCAN single point, 90 runs: from 6 s (36 atoms, 2×2×2 k-mesh) to 16 s (60 atoms, 2×2×2 k-mesh) on 4 vCPUs (AMD EPYC), summing to 16 min.", "r²SCAN single point, 4 runs (60 atoms): from 5 s (10 k-points) to 8 s (12 k-points) on 16 vCPUs (AMD EPYC), summing to 26 s.", "r²SCAN DFPT permittivity and Born charges with their ground state (12 atoms, 144 k-points, further k-points of its own for the field's response): 7 s on 16 vCPUs (AMD EPYC).", "phono3py and FourPhonon, phonon Boltzmann transport with three-phonon scattering and randomly sampled four-phonon processes, after a fit of force constants to given forces (12 atoms, 735 three-phonon q-points): 2.4 min on 16 vCPUs (AMD EPYC).", "Together these used 1.9 vCPU-hours."]}}